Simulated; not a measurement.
{"formula": "YNiB4", "space_group": "I4/mmm", "property": "optical response and colour of a metal", "method": {"name": "r²SCAN", "program": "dft", "known_error": "In our tests on 21 metals, its reflectance near 633 nm missed the measured one by 4 percentage points in the median, but by 19 to 28 in copper, TiN and AuAl₂, and in an earlier test by 38 in VN."}, "notes": ["The spectrum is that of independent particles, without local fields or spin–orbit coupling. The free electrons' damping isn't calculated, but taken as 0.1 eV. The transitions between bands are smeared by 0.1 eV, and their lifetimes, which would smooth peaks and dips, are left out.", "A reflectance is a flat surface's at normal incidence, and the colour is that of its mirror reflection in daylight. They and ε are means over polarisations. The film is free-standing and has that mean ε, and the sunlight is AM1.5G. The sphere is far smaller than the wavelength, and a value for a range is a mean over photon energy.", "The lowest plasmon is taken as the first energy at which ε₁ rises through zero with an ε₂ under 2, or under 5 if that zero is sharp. The strongest peak of energy loss can lie far higher. Over 8 eV ε₁ often grazes zero, so the plasmon can be many eV wide, and another zero could have counted. Its energy hasn't been tested against measurement."], "structure": {"cell": {"a": 7.511, "c": 8.508}, "sites": [["Y", "4d", 0, 0.5, 0.25], ["Y", "4e", 0, 0, 0.2962], ["Ni", "8i", 0.2274, 0, 0], ["B", "16l", 0.2237, 0.3881, 0], ["B", "16m", 0.233, 0.233, 0.1524]], "relaxed_in": "r²SCAN", "starting_structure": "a calculated one from the Materials Project"}, "values": {"unscreened_plasma_energy_of_free_electrons_eV": 2.75, "polarisation_of_plasmon_and_onset": "none, as they are those of the mean ε", "lowest_plasmon_eV": 19.44, "interband_onset_eV": null, "reflectance_percent": {"450 nm": 43, "550 nm": 48, "633 nm": 50, "650 nm": 51}, "permittivity_at_633_nm": {"ε1": 1.1, "ε2": 17}, "interband_ε2": {"0.5 eV": 48, "0.75 eV": 39, "1 eV": 22, "1.25 eV": 22, "1.5 eV": 21, "2 eV": 17, "3 eV": 9.4, "5 eV": 7.6}, "colour_CIELAB": {"L*": 74, "a*": 1, "b*": 6, "C*": 6}, "sunlight_absorbed_by_an_opaque_piece_percent": 49, "daylight_through_a_10_nm_film_percent": 31, "width_of_hyperbolic_range_eV": 0.0, "absorption_of_a_small_sphere_in_water_um2_per_um3": {"400 to 700 nm": 18, "700 to 1350 nm": 6.2}, "mean_interband_ε2_from_800_to_2500_nm": 29}, "ground_state": {"method": "r²SCAN", "program": "dft", "energy_above_hull_meV_per_atom": 0, "magnetic_order": "none"}, "notes_on_the_results": {"notes": ["The free electrons' plasma energy is 2.75 eV (2.7 across c and 2.8 along c). The mean ε₁ first rises through zero at 0.57 eV, but with an ε₂ of 49 that is too damped to count as a plasmon. The lowest zero that is sharp, or has little loss, is the plasmon at 19.44 eV.", "The mean ε₂ of the transitions between bands is already over 1 at 0.3 eV, the lowest energy that is looked at, so no onset is given. A clear window, in which it stays under 1 just above the plasmon, is looked for only where the plasmon lies under 5 eV.", "At 633 nm, depending on the polarisation, it reflects 52% across c and 45% along c, a contrast of 8 points by the unrounded values.", "The absorption of a small sphere of it in water has no strong, clear peak between 0.5 and 5 eV, but rises to 46 μm² per μm³ by 5 eV. The sphere's plasmon needs ε₁ near −3.5 and a small ε₂.", "From 2.11 eV to 2.47 eV, ε₁ is negative for one polarisation and positive for another, and that is the widest of several such stretches. But to count as hyperbolic it has to be larger in size than ε₂ in both, and no such range is 0.05 eV wide. Within that stretch it comes nearest at 2.28 eV, where ε is −1.5 + 15i across c and 2.8 + 11i along c."]}, "run_times": {"this_property": ["r²SCAN single point with independent-particle optics (24 atoms, 256 k-points, 121 empty bands): 28 min on 4 vCPUs (AMD EPYC)."]}}